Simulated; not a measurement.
{"formula": "SrFePuO6", "space_group": "P-31c", "property": "refractive index and optical absorption", "method": {"name": "r²SCAN+U by independent particles, moved to HSE06's gap, without excitons, local fields, phonons or spin–orbit coupling", "program": "dft", "known_error": "We have no test on magnets, and in our tests on 54 other crystals with direct gaps over 1.2 eV, it missed the refractive index measured below the gap by 3% on average."}, "notes": ["In a magnet one shift for all transitions is crude, and those within an ion's own shell, which colour many such crystals, are missing. With Pu, spin–orbit coupling could lower the edge by anything from almost nothing to about 1.2 eV, and no value from this spectrum is corrected for that. If p, d or f levels of Pu form a band edge, spin–orbit coupling mixes them, which can brighten a weak or forbidden transition, though not one that parity forbids. r²SCAN+U misplaces the f levels of Pu, so the transitions from or to them are unreliable.", "Spin–orbit coupling, which is left out, splits a partly filled f shell, and may change the gap and this spectrum markedly.", "The onsets share the error of HSE06's gap. We have no test on such magnets, and in our tests on four magnetic dioxides of actinides HSE06 missed the measured gap by 0.3 eV on average.", "Coordinates of k are in the reciprocal axes of the conventional cell.", "The remaining notes are on the crystal's structure and ground state.", "A partly filled 5f shell has several states in r²SCAN, and a calculation can end in one that is up to 0.1 eV per atom above the lowest, with another gap and another ranking of the magnetic orders.", "r²SCAN puts the filled 5f levels of plutonium too high and the empty ones too low, so the real gap may be much wider than r²SCAN's, as it was by 1.5 to 2 eV in our tests of three dioxides.", "With spin–orbit coupling a gap in r²SCAN+U is usually too narrow, so it needn't be nearer the real one than the gap without.", "r²SCAN+U can choose the wrong magnetic order, or give one to a crystal that really has none."], "caution": "The crystal's structure or ground state is in some doubt; see the notes after the results.", "structure": {"cell": {"a": 5.334, "c": 10.715}, "sites": [["Sr", "2b", 0, 0, 0], ["Fe", "2c", "1/3", "2/3", 0.25], ["Pu", "2d", "2/3", "1/3", 0.25], ["O", "12i", 0.0042, 0.371, 0.6481]], "relaxed_in": "r²SCAN+U (U = 2.5 eV on Fe)", "starting_structure": "a calculated one from the Alexandria database"}, "values": {"refractive_index_at_long_wavelengths": 2.2, "electronic_permittivity": 4.86, "refractive_index_at_589_nm": 2.38, "refractive_index_at_589_nm_by_polarisation": {"across c": 2.48, "along c": 2.15}, "birefringence_at_long_wavelengths": 0.241, "birefringence_at_589_nm": 0.337, "abbe_number": 6.0, "onset_of_direct_absorption_at_1_per_μm_eV": 2.79, "onset_above_band_gap_eV": 0.04, "onset_of_direct_absorption_at_10_per_μm_eV": 2.82, "direct_absorption_at_589_nm_per_μm": 0, "efficiency_of_an_ideal_solar_cell_0.5_μm_thick_by_direct_absorption_percent": 7.2}, "ground_state": {"method": "r²SCAN+U", "program": "dft", "energy_above_hull_meV_per_atom": 72, "magnetic_order": "ferromagnetic", "kind_of_order_is_decided_in_this_method": false}, "notes_on_the_results": {"notes": ["Every transition is moved up by 1.08 eV, which makes the least direct gap 2.79 eV, as in HSE06. The band gap in HSE06 is 2.75 eV, and without phonons nothing is absorbed between the two.", "The transition across r²SCAN+U's least direct gap, at a point near k = (0.64, −0.32, 0.19), is weak: its Kane energy 2|p|²/m is 0.25 eV, as a mean over polarisations (0.37 across c and 0.00 along c). That is summed over the 2 transitions within about 0.03 eV of the lowest. The first transition at that point whose mean Kane energy is 1 eV or more lies 2.08 eV higher. But absorption is strong just above that gap, so the transition across the least direct gap doesn't describe the edge.", "Up to 10 eV, the mean ε₂, smoothed by 0.1 eV, has 6 peaks, of which the lowest in energy and the most prominent are 3.4 at 3.0 eV, 4.1 at 4.3 eV, 6.5 at 6.2 eV and 5.8 at 6.9 eV.", "Sunlight (AM1.5G) offers 3.6 mA/cm² above the band gap of 2.75 eV, of which a film 500 nm thick on a mirror, with no reflection at its front, absorbs 3.2. With only the radiative loss of a perfect absorber with that gap, a film's efficiency would be 7.2%.", "The remaining notes are on the crystal's structure and ground state.", "The ground state's moments on plutonium are the spins alone, without the orbital moments that spin–orbit coupling brings. The real moments on plutonium, and their order, may be quite different, or they may vanish.", "The magnetic order is undecided, since the lowest states are too close to rank with confidence.", "The gap depends on the order: in r²SCAN+U and on the same k-points, another state, with opposed spins and no net moment, has a gap that is 0.07 eV wider."]}, "run_times": {"this_property": ["HSE06 single point with band energies, 2 runs (18 atoms, 32 k-points, bands at 1 k-point, spin-polarised): 2.0 to 2.6 min each on 16 vCPUs (AMD EPYC).", "PBEsol+U single point, 2 runs (18 atoms, 12 k-points, spin-polarised): 13 to 17 s each on 4 vCPUs (Intel Xeon).", "PBEsol+U search for the lowest filling of the orbitals (18 atoms, 12 k-points, spin-polarised, light settings): 76 s on 4 vCPUs (AMD EPYC).", "r²SCAN+U single point with independent-particle optics, 2 runs (18 atoms, 196 k-points, spin-polarised): 30 s (1 k-point for the optics, 71 empty bands) and 7.7 min (100 empty bands, k·p interpolation between the k-points) on 16 vCPUs (AMD EPYC).", "Together these used 3.5 vCPU-hours."]}}